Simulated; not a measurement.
{"formula": "ZnS", "space_group": "P3m1", "property": "orbital make-up of the electronic states", "method": {"name": "r²SCAN, with Löwdin's projections of the states", "program": "our DFT code", "known_error": "In our tests on 61 crystals, our DFT code and VASP agreed within 0.05 eV on a centre and 1 point on a share nine times in ten, but another choice of orbitals often changes a share by 10 to 60% of itself, and typically moves a centre by 0.1 eV, or by 0.3 for an early metal's d and 0.7 for a metal's p."}, "notes": ["Our DFT code projects the states on free atoms' orbitals, made orthogonal by Löwdin's method, and our own script averages over energy, so counts and shares are approximate.", "A shell's centre is the mean energy of the middle 80% of its filled states, over all its element's atoms, and its marks are the means around their 10% and 90% points. Its count includes its share of the bonds, so a formally empty shell has one too.", "In our tests against measurement (in arXiv:1505.05245 and arXiv:2007.11150), r²SCAN put the d states of Zn and Cd 1.6 to 3.2 eV too high.", "Energies are from the valence-band top, and states are counted down to −17 eV. A shell may have gaps between its marks, so its centre is a mean and needn't be a level. Weight in a distant band can pull a mark far out, and the centre too.", "The shares of the highest filled and the lowest empty state are means over any states that are degenerate with them. Those within 0.3 eV can differ, since a flatter band nearby can outweigh that state.", "The remaining notes are on the crystal's structure and ground state.", "The gap in r²SCAN is typically 20 to 30% too narrow, by our tests."], "caution": "Some of these results are doubtful; see the notes after them.", "structure": {"cell": {"a": 3.81, "c": 62.288}, "sites": [["Zn", "1a", 0, 0, 0], ["Zn", "1a", 0, 0, 0.1001], ["Zn", "1a", 0, 0, 0.2001], ["Zn", "1a", 0, 0, 0.3501], ["Zn", "1a", 0, 0, 0.5], ["Zn", "1a", 0, 0, 0.7], ["Zn", "1a", 0, 0, 0.8001], ["Zn", "1b", "1/3", "2/3", 0.1501], ["Zn", "1b", "1/3", "2/3", 0.3], ["Zn", "1b", "1/3", "2/3", 0.4001], ["Zn", "1b", "1/3", "2/3", 0.55], ["Zn", "1b", "1/3", "2/3", 0.65], ["Zn", "1b", "1/3", "2/3", 0.85], ["Zn", "1b", "1/3", "2/3", 0.9501], ["Zn", "1c", "2/3", "1/3", 0.05], ["Zn", "1c", "2/3", "1/3", 0.2501], ["Zn", "1c", "2/3", "1/3", 0.4501], ["Zn", "1c", "2/3", "1/3", 0.6], ["Zn", "1c", "2/3", "1/3", 0.75], ["Zn", "1c", "2/3", "1/3", 0.9], ["S", "1a", 0, 0, 0.0626], ["S", "1a", 0, 0, 0.1627], ["S", "1a", 0, 0, 0.3125], ["S", "1a", 0, 0, 0.4625], ["S", "1a", 0, 0, 0.6625], ["S", "1a", 0, 0, 0.7626], ["S", "1a", 0, 0, 0.9625], ["S", "1b", "1/3", "2/3", 0.1126], ["S", "1b", "1/3", "2/3", 0.2626], ["S", "1b", "1/3", "2/3", 0.3626], ["S", "1b", "1/3", "2/3", 0.5125], ["S", "1b", "1/3", "2/3", 0.6126], ["S", "1b", "1/3", "2/3", 0.8125], ["S", "1b", "1/3", "2/3", 0.9126], ["S", "1c", "2/3", "1/3", 0.0125], ["S", "1c", "2/3", "1/3", 0.2126], ["S", "1c", "2/3", "1/3", 0.4126], ["S", "1c", "2/3", "1/3", 0.5625], ["S", "1c", "2/3", "1/3", 0.7125], ["S", "1c", "2/3", "1/3", 0.8625]], "relaxed_in": "r²SCAN", "starting_structure": "a calculated one from the Materials Project"}, "values": {"filled_shells": {"Zn 3d": {"electrons_per_atom": 10.0, "centre_eV": -6.13, "lower_mark_eV": -6.5, "upper_mark_eV": -5.2}, "S 3p": {"electrons_per_atom": 5.2, "centre_eV": -2.63, "lower_mark_eV": -5.8, "upper_mark_eV": -0.8}}, "shares_within_0.3_eV_of_the_valence_band_top_percent": {"S 3p": 88, "Zn 3d": 10, "the rest": 2}, "shares_within_0.3_eV_of_the_conduction_band_bottom_percent": {"S 3p": 5, "the rest": 95}, "shares_of_the_highest_filled_state_percent": {"S 3p": 89, "Zn 3d": 10, "the rest": 1}, "shares_of_the_lowest_empty_state_percent": {"the rest": 100}}, "ground_state": {"method": "r²SCAN", "program": "our DFT code", "energy_above_hull_meV_per_atom": 0, "magnetic_order": "none"}, "notes_on_the_results": {"notes": ["The rest of the states lies in shells that aren't named, such as most elements' outer s, or in no orbital, as between the atoms. At the conduction-band bottom it is so large that the named shells are a poor description. Most metals' empty p shells aren't projected on, so their neighbours' counts and shares take in part of that weight."]}, "run_times": {"this_property": ["Our DFT code, r²SCAN single point with density of states (40 atoms, 192 k-points, 867-point k-mesh for the density of states): 6.6 min on 16 vCPUs (Intel Xeon)."]}}